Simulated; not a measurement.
{"formula": "SiC", "space_group": "F-43m", "property": "point defect", "of": {"defect": "P on C's site"}, "method": {"name": "HSE06 supercell at one k-point, with the atoms relaxed from where r²SCAN left them after a search in PBEsol, and corrected for its size, with r²SCAN's changes of energy in a larger supercell of 144 atoms", "program": "VASP 6.6.1, with our DFT code for the band gap and the permittivities, and pydefect 0.10.1 for the correction", "known_error": "Twenty donors' levels were 0.13 eV from measured ones on average, but the eight deeper than 0.1 eV were 0.3 off and the worst 1.2; those tests had no larger supercell and no relaxation in the hybrid."}, "notes": ["Charges from +1 to −1 were calculated, in a supercell of 72 atoms whose images lie 9.7 Å apart. There, at one mean-value k-point, away from Γ, VASP relaxed seven defect structures with PBEsol, and then, with r²SCAN, the best at each charge that the defect held. A relaxation stops, often at its first step in the second functional, once it is predicted to gain under 4 meV more in the first or 8 meV in the second, and that gain is counted. One that runs out of steps may have up to 50 meV left. The size correction (after Kumagai and Oba) uses a static permittivity of 9.8.", "A DX centre isn't ruled out, since the search has missed that deep state of charge −1 in other such donors. Only the nearest neighbours are listed, so longer bonds may be left out.", "A shallow level's depth isn't the hybrid's own, since the model takes its mass and permittivity from the study in r²SCAN.", "The remaining notes are on the crystal's structure and ground state.", "The gap in r²SCAN is typically 20 to 30% too narrow, by our tests."], "caution": "Some of these results are doubtful; see the notes after them.", "values": {"host_band_gap_eV": 2.23, "stable_charges": [1, 0], "further_charges_may_be_stable": true, "transition_levels": [{"charges": "+1/0", "above_valence_band_eV": 2.19, "below_conduction_band_eV": 0.04, "kind": "shallow donor"}]}, "measured": ["Measured on SiC (6H, P63mc): defect level below the conduction band 0.085 eV (for P, donor).", "Measured on SiC (4H, P63mc): defect level below the conduction band 53 meV (for P, 300 K, donor, hexagonal site).", "Measured on SiC (4H, P63mc): defect level below the conduction band 93 meV (for P, 300 K, donor, cubic site).", "Measured on SiC (4H, P63mc): defect level below the conduction band 93 meV (for P, donor, deeper of two levels).", "Measured on SiC (6H, P63mc): defect level below the conduction band 80 meV (for P, donor, hexagonal site)."], "structure": {"cell": {"a": 4.356}, "sites": [["Si", "4a", 0, 0, 0], ["C", "4c", 0.25, 0.25, 0.25]], "relaxed_in": "r²SCAN", "starting_structure": "a measured one from the Crystallography Open Database"}, "ground_state": {"method": "r²SCAN", "program": "our DFT code", "energy_above_hull_meV_per_atom": 0, "magnetic_order": "none"}, "notes_on_the_results": {"notes": ["VASP then relaxed the perfect cell and two of the defect's structures in HSE06, on the same lattice. The perfect cell's atoms hardly moved. The valence-band top is the perfect cell's highest level, moved by r²SCAN's step from its k-point to the true top, and the gap of 2.2 eV is HSE06's by our DFT code.", "With r²SCAN, VASP also relaxed the states that are stable or nearly so in a larger supercell, of 144 atoms whose images lie 12.7 Å apart, and corrected them likewise. That changed their energies by −0.05 eV at +1. HSE06 wasn't run in that cell, and its energies at those charges are given the same changes.", "As the Fermi level rises through the gap, the defect's charge goes from +1 to 0. (+1/0) is shallow: no deeper state of its electron was found, and a hydrogen-like model with a calculated band mass of 0.29 free-electron masses binds it by roughly 0.042 eV. No negative state was found to be stable in the gap.", "Counting from the valence-band top, the study from r²SCAN's energies, in the same gap, has (+1/0) shallow, about 0.042 eV from the conduction-band bottom by a hydrogen-like model.", "At a charge of +1, it has 4 Si at 2.15 Å, where C had 4 Si at 1.89 Å.", "In HSE06 some of the charge is in a band at a charge of 0, so that state is left out.", "The defect's own relaxation in HSE06 gained 0.00 eV at +1.", "These further numbers aren't settled. A state at a charge of 0 isn't counted, since some of the charge is in a band. If it is counted, then by HSE06's own states, at +1 and 0, (+1/0) lies 0.25 eV inside the conduction band. The energy of so spread an electron depends on the cell. At its one k-point, the perfect crystal's lowest empty level lies 0.76 eV above the conduction-band bottom, and the electron gains up to 0.18 eV by exchange with itself.", "The remaining notes are on the crystal's structure and ground state.", "One structure of this formula that might lie lower, SiC (space group R3m, with 98 atoms in its primitive cell), went uncalculated, so the energy above the hull may be too low."]}, "run_times": {"this_property": ["Our DFT code, r²SCAN single point (2 atoms, 432 k-points): 3 s on 4 vCPUs (AMD EPYC).", "Our DFT code, HSE06 single point with band energies (2 atoms, 432 k-points, bands at 1 k-point): 4 s on 16 vCPUs (AMD EPYC).", "Our DFT code, r²SCAN single point with band energies (2 atoms, 10×10×10 k-mesh, bands at 4 k-points): 3 s on 4 vCPUs (AMD EPYC).", "Our DFT code, r²SCAN DFPT Γ-point phonons, permittivity and Born charges with their ground state (2 atoms, 432 k-points, 432-point k-mesh for the density and further k-points of its own for the field's response): 5 s on 4 vCPUs (AMD EPYC).", "pydefect, finite-size charge corrections, 8 runs: 2 to 5 s each on 4 vCPUs, summing to 23 s.", "Its runs, timed or not, include those on the perfect crystal, and the semilocal search for the defect's structures."]}}